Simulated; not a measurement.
{"formula": "MgPdAu", "space_group": "Cm", "property": "relaxed structure and formation energy", "method": {"name": "r²SCAN", "program": "dft", "known_error": "On alloys and other crystals with few anions or none in our tests, it missed measured formation enthalpies by 0.05 eV per atom and volumes by 1.5% on average. Its competing phases and elements may have used any of our builds. Put on one zero, their energies agreed within 0.13 meV per atom in nine of ten, but about one magnetic run in fifty ended in another state."}, "notes": ["A learned potential took the relaxation's first steps, and DFT finished it. No distortion of lower symmetry was looked for, except any that an order of spins or orbitals brings, so the crystal may be unstable against one.", "The values with spin–orbit coupling rest on a further run, with no atom moved. All the others leave it out.", "The hull is built from a list of measured and predicted phases of these elements, in the same method. Most of those were relaxed by a learned potential and then loosely by DFT, which in a few left the potential's cell as it was.", "In our tests the cohesive energies of 22 transition metals missed by 0.4 eV per atom on average, and a compound carries its elements' errors in proportion.", "The states at the Fermi level are averaged over about 0.1 eV.", "A label such as Mg1 counts that element's sites, in the structure's order.", "The formation energy is relative to hcp Mg, fcc Pd (ferromagnetic in r²SCAN, unlike the real metal; the moments lower that metal by about 10 meV per Pd atom) and fcc Au.", "Our list of phases has no other structure of this formula, so none was compared."], "values": {"formation_energy_eV_per_atom": -0.583, "energy_above_hull_meV_per_atom": 13, "cohesive_energy_eV_per_atom": 3.66, "band_gap_eV": 0.0, "states_at_fermi_level_per_eV_per_atom": 0.23, "unenhanced_sommerfeld_coefficient_mJ_per_K2_per_mol_of_atoms": 0.55, "density_g_per_cm3": 11.15, "volume_Å3_per_atom": 16.27, "magnetic_order": "none", "formation_energy_with_spin_orbit_eV_per_atom": -0.589, "band_gap_with_spin_orbit_eV": 0.0, "states_at_fermi_level_with_spin_orbit_per_eV_per_atom": 0.24, "dimensions_of_bonding": 3, "is_polar": true, "nearest_neighbours_Å": {"Mg–Pd": 2.75, "Mg–Au": 2.78, "Pd–Au": 2.78}, "neighbours": {"Mg1": "6 Pd at 2.75 to 2.94 Å, 4 Au (1 at 2.80, 2 at 2.81 and 1 at 2.83 Å) and 2 Mg at 3.07 Å [cuboctahedron]", "Mg2": "5 Pd at 2.76 to 2.93 Å, 5 Au (3 at 2.78 and 2 at 2.85 Å) and 2 Mg at 3.07 Å [cuboctahedron]", "Pd1": "5 Mg at 2.75 to 2.87 Å, 5 Au (1 at 2.80, 2 at 2.86 and 2 at 2.97 Å) and 2 Pd at 2.89 Å [cuboctahedron]", "Pd2": "4 Au (1 at 2.78, 1 at 2.84 and 2 at 2.87 Å), 6 Mg at 2.78 to 2.94 Å and 2 Pd at 2.89 Å [cuboctahedron]", "Au1": "5 Pd at 2.78 to 2.86 Å, 3 Au (1 at 2.80 and 2 at 2.90 Å) and 4 Mg (2 at 2.81 and 2 at 2.85 Å) [cuboctahedron]", "Au2": "5 Mg (3 at 2.78, 1 at 2.80 and 1 at 2.83 Å), 3 Au (1 at 2.80 and 2 at 2.90 Å) and 4 Pd (2 at 2.87 and 2 at 2.97 Å) [cuboctahedron]"}, "lowest_mixture_of_other_formulas": [{"formula": "MgPdAu2", "space_group": "P4/mmm", "share_of_atoms": 0.667, "formation_energy_eV_per_atom": -0.536, "structure_is_from": "Alexandria"}, {"formula": "MgPd", "space_group": "Pm-3m", "share_of_atoms": 0.333, "formation_energy_eV_per_atom": -0.717, "structure_is_from": "the Materials Project"}], "energy_above_that_mixture_meV_per_atom": 13}, "structure": {"cell": {"a": 8.778, "b": 4.089, "c": 5.621, "beta": 104.65}, "sites": [["Mg", "2a", 0, 0, 0], ["Mg", "2a", 0.3107, 0, 0.6356], ["Pd", "2a", 0.3282, 0, 0.1324], ["Pd", "2a", 0.6549, 0, 0.8137], ["Au", "2a", 0.6566, 0, 0.3095], ["Au", "2a", 0.984, 0, 0.4967]], "relaxed_in": "r²SCAN", "before_relaxation": {"source": "a calculated one from the Open Quantum Materials Database", "space_group": "Cm", "cell": {"a": 8.857, "b": 4.118, "c": 5.674, "beta": 104.87}, "sites": [["Mg", "2a", 0, 0, 0], ["Mg", "2a", 0.311, 0, 0.6353], ["Pd", "2a", 0.3282, 0, 0.1317], ["Pd", "2a", 0.655, 0, 0.8134], ["Au", "2a", 0.6564, 0, 0.3091], ["Au", "2a", 0.9839, 0, 0.4967]]}}, "notes_on_the_results": {"notes": ["The relaxed crystal is itself among the listed phases, one from OQMD.", "No lower state came from starting with parallel spins."]}, "run_times": {"relaxation_and_ground_state": ["The learned potential PET-MAD, first guess at the structure, which DFT may not use (6 atoms): 21 s on 4 vCPUs (AMD EPYC).", "r²SCAN single point, 5 runs (6 atoms): from 12 s (96 k-points, spin-polarised) to 34 s (972 k-points) on 4 vCPUs (AMD EPYC), summing to 1.7 min.", "r²SCAN relaxation, 2 runs (6 atoms): 14 s (450 k-points, 5 steps) and 18 s (972 k-points, 4 steps) on 16 vCPUs (AMD EPYC).", "r²SCAN single point with band energies (6 atoms, 480 k-points, bands at 596 k-points): 22 s on 16 vCPUs (AMD EPYC).", "r²SCAN single point with density of states (6 atoms, 240 k-points, 1,920-point k-mesh for the density of states): 18 s on 16 vCPUs (AMD EPYC).", "r²SCAN+SOC single point with density of states (6 atoms, 240 k-points, 1,920-point k-mesh for the density of states): 40 s on 16 vCPUs (AMD EPYC).", "Together these used 38 vCPU-minutes."]}}